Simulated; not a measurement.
{"formula": "GdC2", "space_group": "I4/mmm", "property": "relaxed structure and ground state", "method": {"name": "RPBE", "program": "dft", "in_general": "The crystal is relaxed with density functional theory in a plane-wave PAW code, using RPBE, a GGA functional, with spin. DFT starts from a learned potential's guess (PET-MAD or PET-OMat) where that lies near the starting structure, and from the starting structure too where the guess goes far. A few collinear magnetic orders are tried wherever a moment survives, and the relaxation keeps the starting symmetry unless such an order lowers it. All this is at 0 K, for perfectly ordered crystals, without zero-point energy, spin–orbit coupling, a Hubbard U or long-range dispersion forces."}, "values": {"volume_Å3_per_atom": 15.03, "density_g_per_cm3": 6.67, "formation_energy_eV_per_atom": -0.171, "band_gap_eV": 0.0, "magnetic_order": "antiferromagnetic", "net_spin_moment_μB_per_formula_unit": 0.0, "largest_atomic_spin_moment_μB": 6.82}, "structure": {"cell": {"a": 3.781, "c": 6.309}, "sites": [["Gd", "2a", 0, 0, 0], ["C", "4e", 0, 0, 0.3967]], "relaxed_in": "RPBE", "starting_structure": "a calculated one from the Materials Project", "before_relaxation": {"space_group": "I4/mmm", "cell": {"a": 3.723, "c": 6.265}, "sites": [["Gd", "2a", 0, 0, 0], ["C", "4e", 0, 0, 0.3968]]}}, "notes_on_the_results": {"notes": ["Relaxed GdC₂: space group I4/mmm, 3 atoms in the primitive cell, 15.03 Å³ per atom, 6.67 g/cm³", "Neighbours: Gd has 10 C (2 at 2.50 and 8 at 2.75 Å) and 4 Gd at 3.78 Å. C has 1 C at 1.30 Å and 5 Gd (1 at 2.50 and 4 at 2.75 Å).", "Formation energy: −0.171 eV per atom, from ferromagnetic hcp Gd (space group P6_3/mmc) and graphite (space group P6_3/mmc).", "Magnetism: antiferromagnetic, with no net moment. Spins are parallel out to 3.78 Å, and opposed in all of the Gd–Gd pairs at 4.14 Å and in none at 5.35 Å. The spins form alternating (001) layers, 3.2 Å apart. The moments within atomic spheres, whose radii are about 0.4 of each atom's shortest bond and so grow with it, are Gd ±6.82 μB.", "This is the lowest state found from eight collinear starts. On the structure relaxed from parallel spins, rougher runs with fewer k-points give the states these energies in meV per Gd, by the share of Gd–Gd pairs that are opposed: this order (none at 3.78 Å, all at 4.14 Å and none at 6.31 Å), −11.2; half at 3.78 Å, half at 4.14 Å and all at 6.31 Å, −7.1; none at 3.78 Å, half at 4.14 Å and all at 6.31 Å, −0.5; half at 3.78 Å, half at 4.14 Å and none at 6.31 Å, −0.3; parallel, 0; all at 3.78 Å, half at 4.14 Å and none at 6.31 Å, +3.9. With the full k-points, and relaxed only where that promised a gain, this state lies 14.9 meV per Gd below parallel spins. Relaxing this order promised next to no gain, so its structure is the one to which the parallel start relaxed. The list leaves out further states, from +3.5 up.", "Band gap (RPBE): none, so it is a metal. The density of states at the Fermi level, averaged over about 0.1 eV, is 0.36 per eV per atom."]}, "run_times": {"this_calculation": ["RPBE single point, 13 runs (spin-polarised): from 3 s (3 atoms, 200 k-points) to 11 s (6 atoms, 2,400 k-points) on 4 vCPUs (AMD EPYC), summing to 79 s.", "RPBE relaxation (3 atoms, 800 k-points, spin-polarised, 6 steps): 6 s on 4 vCPUs (AMD EPYC).", "RPBE relaxation (3 atoms, 4,800 k-points, spin-polarised, 5 steps): 10 s on 16 vCPUs (Intel Xeon).", "RPBE single point with band energies (6 atoms, 2,400 k-points, bands at 233 k-points, spin-polarised): 5 s on 16 vCPUs (AMD EPYC).", "Together these used 9.7 vCPU-minutes."]}}